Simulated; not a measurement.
{"formula": "Fe(BF4)3", "space_group": "P6_3/m", "property": "electric field gradients and quadrupole couplings", "method": {"name": "r²SCAN+U+rVV10 (U = 2.5 eV on Fe)", "program": "dft", "known_error": "In our tests on 74 crystals, none a known magnet or with a U, 83 quadrupole couplings lay typically 10% from the measured ones, but small ones can be far off, and in four salts with nearly degenerate d orbitals Fe's Mössbauer splittings were mostly 1.6 to 3 times too large."}, "notes": ["The gradients are for atoms at rest. Vzz is the tensor's principal value of largest size. A coupling is the size of eQVzz/h, for the isotope's tabulated quadrupole moment Q (Stone, IAEA, INDC(NDS)-0833, 2021). A site's number counts its element's sites in the structure's order.", "The gradients are those of the magnetic state, whose order, uneven filling of the orbitals or slight distortion can give a site a gradient or an asymmetry that the structure's symmetry forbids. Where it makes a site's atoms differ, the largest is given. An NQR line leaves out the hyperfine field of that order, which would split it.", "The remaining notes are on the crystal's structure and ground state.", "In our tests on five chlorides and bromides, the gap in r²SCAN with a U was up to 1.5 eV too narrow. We have tested no fluoride, whose gap may be several eV too narrow.", "r²SCAN+U+rVV10 can choose the wrong magnetic order, or give one to a crystal that really has none."], "caution": "The crystal's structure or ground state is in some doubt; see the notes after the results.", "structure": {"cell": {"a": 9.124, "c": 4.926}, "sites": [["Fe", "2c", "1/3", "2/3", 0.25], ["B", "6h", 0.4032, 0.1061, 0.25], ["F", "6h", 0.2373, 0.0422, 0.25], ["F", "6h", 0.4631, -0.0039, 0.25], ["F", "12i", 0.2209, 0.7431, 0.5147]], "relaxed_in": "r²SCAN+U+rVV10 (U = 2.5 eV on Fe)", "starting_structure": "a calculated one from the Alexandria database"}, "values": {"sites": {"Fe": {"Vzz_1e21_V_per_m2": -5.3, "asymmetry": 0.0}, "B": {"Vzz_1e21_V_per_m2": -1.37, "asymmetry": 0.58, "Vzz_axis": "at right angles to c", "isotope": "11B", "quadrupole_coupling_size_MHz": 1.35, "highest_NQR_line_MHz": 0.71}, "F1": {"Vzz_1e21_V_per_m2": 14.5, "asymmetry": 0.05}, "F2": {"Vzz_1e21_V_per_m2": 15.8, "asymmetry": 0.13}, "F3": {"Vzz_1e21_V_per_m2": 17.7, "asymmetry": 0.1}}}, "ground_state": {"method": "r²SCAN+U+rVV10", "program": "dft", "energy_above_hull_meV_per_atom": 51, "magnetic_order": "antiferromagnetic"}, "notes_on_the_results": {"notes": ["By Löwdin's projections, B's p orbital along the axis of Vzz holds 0.52 electrons, and the two across it 0.50 each on average. These counts move charge from anions to cations, so they compare only between sites with like neighbours, and to about 0.03 electron. In our tests an imbalance of under 0.2 electron followed the gradient poorly.", "The remaining notes are on the crystal's structure and ground state.", "The crystal's relaxation moved far from the starting structure."]}, "run_times": {"this_property": ["r²SCAN+U+rVV10 single point with electric field gradients (64 atoms, 4×4×4 k-mesh, spin-polarised): 78 s on 16 vCPUs (AMD EPYC).", "r²SCAN+U+rVV10 single point (64 atoms, 4×4×4 k-mesh, spin-polarised): 99 s on 16 vCPUs (AMD EPYC).", "Together these used 47 vCPU-minutes."]}}